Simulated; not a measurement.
{"formula": "Al4SiC4", "space_group": "P6_3mc", "property": "point defect", "of": {"defect": "P on Si's site"}, "method": {"name": "HSE06 supercell at one k-point, with the atoms held where r²SCAN left them after a search in PBEsol, and corrected for its size", "program": "VASP 6.6.1, with our DFT code for the band gap and the permittivities, and pydefect 0.10.1 for the correction", "known_error": "Twenty donors' levels were 0.13 eV from measured ones on average, but the eight deeper than 0.1 eV were 0.3 off and the worst 1.2."}, "notes": ["Charges from +1 to −1 were calculated, in a supercell of 126 atoms whose images lie 8.7 Å apart. There, at one mean-value k-point, away from Γ, VASP relaxed eleven defect structures with PBEsol, and then, with r²SCAN, the best at each charge that the defect held. A relaxation stops, often at its first step in the second functional, once it is predicted to gain under 4 meV more in the first or 8 meV in the second, and that gain is counted. One that runs out of steps may have up to 50 meV left. The size correction (after Kumagai and Oba) uses a static permittivity of 13.6 to 16.2 by axis.", "The remaining notes are on the crystal's structure and ground state.", "The gap in r²SCAN is typically 20 to 30% too narrow, by our tests."], "caution": "Some of these results are doubtful; see the notes after them.", "structure": {"cell": {"a": 3.276, "c": 21.689}, "sites": [["Al", "2a", 0, 0, 0], ["Al", "2b", "1/3", "2/3", 0.0849], ["Al", "2b", "1/3", "2/3", 0.3035], ["Al", "2b", "1/3", "2/3", 0.8956], ["Si", "2a", 0, 0, 0.1858], ["C", "2a", 0, 0, 0.1], ["C", "2a", 0, 0, 0.3488], ["C", "2b", "1/3", "2/3", 0.2132], ["C", "2b", "1/3", "2/3", 0.9836]], "relaxed_in": "r²SCAN", "starting_structure": "a measured one from the Crystallography Open Database"}, "values": {"stable_charges": null, "transition_levels": null}, "ground_state": {"method": "r²SCAN", "program": "our DFT code", "energy_above_hull_meV_per_atom": 51, "magnetic_order": "none"}, "notes_on_the_results": {"notes": ["VASP then ran HSE06 on two of the defect's structures and on the perfect cell, with the atoms held. Those are the states that were stable in r²SCAN or might become so, and the hybrid hasn't tested any other charge. The valence-band top is the perfect cell's highest level, moved by r²SCAN's step from its k-point to the true top, and the gap of 1.9 eV is HSE06's by our DFT code.", "Its levels in HSE06 aren't settled, since not every run finished soundly.", "Counting from the valence-band top, the study from r²SCAN's energies, in the same gap, has (+1/0) shallow, about 0.022 eV from the conduction-band bottom by a hydrogen-like model.", "These further numbers aren't settled. HSE06 has only a state at a charge of +1, and so no level.", "The remaining notes are on the crystal's structure and ground state.", "Learned potentials relaxed some other structures of this formula and put them higher, and DFT didn't calculate them, so one may still be lower."]}, "run_times": {"this_property": ["Our DFT code, r²SCAN single point (18 atoms, 98 k-points): 9 s on 4 vCPUs (Intel Xeon).", "Our DFT code, HSE06 single point (18 atoms, 128 k-points): 42 s on 16 vCPUs (AMD EPYC).", "Our DFT code, r²SCAN single point with band energies (18 atoms, 162 k-points, bands at 4 k-points): 12 s on 4 vCPUs (AMD EPYC).", "Our DFT code, r²SCAN DFPT Γ-point phonons, permittivity and Born charges with their ground state (18 atoms, 128 k-points, further k-points of its own for the field's response): 30 s on 16 vCPUs (AMD EPYC).", "pydefect, finite-size charge corrections, 12 runs: 2 to 4 s each on 4 vCPUs (AMD EPYC), summing to 42 s.", "Its runs, timed or not, include those on the perfect crystal, and the semilocal search for the defect's structures."]}}